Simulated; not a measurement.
{"film": "CuAl2", "face": "θ-CuAl₂(001)", "precursor": "Cu(hfac)(vtms)", "co_reactants": ["Al(CH3CH(CH2)CH3)3"], "abbreviations": {"CH3CH(CH2)CH3": "isobutyl, C4H9", "vtms": "vinyltrimethylsilane, SiC5H12", "Hhfac": "hexafluoroacetylacetone (enol), C5H2O2F6", "hfac": "hexafluoroacetylacetonate, C5HO2F6"}, "about": "A calculated cycle of thermal atomic layer deposition (ALD), in growth on one face of the film itself, so it says nothing of nucleation on another material. Its values are calculated, and use a measurement only where they say so. The precursor and the process may never have been tried, and volatility wasn't calculated. * marks an adsorbed species, (g) a gas and (s) a solid. Formulas show which atoms are joined, and no multiple bonds.", "caveat": "In rev-vdW-DF2's tests of this slab with Cl, CO and an adatom, a finer k-mesh than the energies' moved an energy of adsorption by up to 0.07 eV (5.8%), a wider cell (where the site was the same) by 0.02 eV (1.8%), and more held layers by 0.10 eV (8.0%), where the percentages are of those energies' mean size. The film is taken to be this form of the crystal, though it may grow in another, or be amorphous.", "series": ["Thermal ALD on θ-CuAl₂(001) with Al(CH3CH(CH2)CH3)3, in which the metal's precursor changes", "Thermal ALD on θ-CuAl₂(001) from Cu(hfac)(vtms), in which the co-reactant changes", "Thermal ALD from Cu(hfac)(vtms) and Al(CH3CH(CH2)CH3)3, in which the film or its face changes"], "conditions": "Cu(hfac)(vtms) at 10 Pa for 2 s, then Al(CH3CH(CH2)CH3)3 at 100 Pa for 10 s, each followed by 5 s in vacuum.", "method": {"slab": "The slab was cut from the crystal at rev-vdW-DF2's lattice (a = 6.044, c = 4.870 Å), and is 7.1 Å thick, with its lowest 55% of atoms held and Al outermost. In rev-vdW-DF2 it had the lowest surface energy of 29 endings of 9 low-index faces that aren't polar, each in its smallest cell, at chemical potentials midway between those of the film's equilibria with its two neighbouring solids.", "dft": "Plane-wave PAW DFT in our DFT code. Each adsorbed fragment and each step was calculated alone on a slab about 11 to 14 Å wide. Learned potentials proposed poses and paths, and rev-vdW-DF2 gave the structures and the adsorbates' harmonic vibrations. r²SCAN+rVV10, optB88-vdW and RPBE are single points on those. optB88-vdW is close kin to rev-vdW-DF2, so their agreement shows little. RPBE has no dispersion, and can leave a molecule unbound on those structures, which acts as a false barrier to its landing, so its kinetics means little for bulky precursors.", "network": "The steps were listed by rule: the loss of each ligand, the scissions of small fragments, chosen transfers of H and of ligands, and the ways to volatile products. A step outside that list may be faster. A metal complex or silane that any of our cycles doses is taken only in the pose in which it lands, even where a step makes it on the face. Some have a form that is lower by 0.2 to about 2 eV, so such a step can be far too slow. A larger ligand breaks down only by the one or two routes that a rough search with the learned potential PET-MAD found easiest, and takes H in one order. That choice matters: for one Ru precursor, adding other cycles' carbon fragments cut the growth 7 to 600 times, and the precursor's own deposition thousands of times. The co-reactant by itself runs on all this cycle's steps, which depend on the precursor's ligands, so its own deposit, and whether growth counts as self-limited, can differ greatly between cycles on one face.", "rates": "Harmonic transition-state theory, on the adsorbates' own modes less a saddle's lowest, with those under 50 cm⁻¹ raised to that, and ideal gases with their full entropy. There's no tunnelling, and equivalent paths count once. Diffusion and a molecule's landing in its adsorbed state are assumed to have no barrier. An atom joins or leaves a solid, with no barrier, as a bare adatom. On a flat face a lone one usually lies well above the solid, so the last ligand may leave more easily at a real step or island. A metal atom can also do so with one of the face's O, as at a kink, and in a further run with one halogen. Either can give etching, which may or may not be real. Where DFT's layers of a compound film's own elements, or of Al or Zn, gather into islands, atoms also pass straight between those and the solids, which can speed etching as well as growth, though a step's values are a lone adatom's. Other atoms first have to leave theirs.", "simulation": "Our own mean-field rate equations, with 15 sites a nm² and nothing fitted to measurements, ran from the clean face for up to 100 cycles. Residues can go on building up for thousands, so even a growth that isn't marked as still changing may later fall, or stop. By-products never return, one with a metal, Si or B but no C or H leaves no faster than its vapour pressure in that functional allows (where it isn't also a reactant, and the calculated solids and 100 Pa of O2 can make it up; RPBE's is often many powers of ten above the others', and can give false etching), and the face keeps its structure. In a cycle, residues stay on top and block the face, and a solid that their chemical potentials favour is only noted. The precursor was also run by itself, on the steps that all its cycles on this face share, and once more with its metal's carbides, nitrides, oxides and phosphides free to grow and one atomic layer of the film within reach. Any carbon of its own can also become graphite, with no barrier, in a third such run, and in no other. In those three its own O, and its N except on a nitride, are crowded as its other fragments are. No other solid has a surface of its own, so the model can miss the growth of an oxide that ends a real window. The cycles ended sooner only where they repeated exactly, or were very slow to integrate. Any others are marked as still changing if their deposit varied by over 5% plus 0.005 atoms a nm² in the last 30, unless they swing. A swing's mean can depend on the time steps. The metal and each calculated compound of the film's two elements can grow, with no barrier to nucleation or to mixing, though a bare metal atom reaches a compound only through its pure solid, and one atomic layer of the earlier film can react in each cycle, or in the whole of a reactant's run by itself. Many windows rest on that depth. Bare foreign adatoms that are under 1e-20 a site name no solid, unless the face also holds islands of them, or bare carbon chains.", "crowding": "A fragment's binding weakens as in DFT's layers of it, or of one with the same two or more atoms other than H, and steeply beyond the densest, which a small cell can make too sharp for a large ligand. Any other, and NH3, is raised by the layer's spreading pressure times its van der Waals footprint, and if it's volatile by at most its binding. Any attraction in DFT's layers is left out, unless single atoms gather into islands. A gas with a calculated vapour pressure counts as volatile above 1e-4 Pa, a sharp switch that can itself start or stop the growth. Only this cycle's own layers lend their curves, so another cycle on this face may crowd the same fragment differently. A molecule that may lie on top of the layer takes almost no room, so one that evaporates slowly can pile up past a layer. A metal complex's saddle is raised as its reactants are, and any other by the mean of its two sides. There are no hydrogen bonds between unlike species, so NH3 and H2O are hindered too much. In 5678 of our rev-vdW-DF2 calculations of a fragment or a saddle in a layer of another, made after this rule was chosen, the mean rise was 0.52 eV, and 0.80 eV by this rule, whose mean error was 0.50 eV (77% of the rises' mean size). 40% of those layers were of O, CO, Cl or F, and 75% on pure metals. A full layer can jam, since a step's products need their whole size in it, which can give a false lack of growth. Growth can be very sensitive to those sizes: making one residue 7% smaller cut one cycle's a hundredfold, and giving fragments that differ only in H their own sizes, in place of one, moved some onsets by over 200 K, in several functionals alike. The model also assumes that H crowds only H, that bare metal atoms crowd only each other, that a co-reactant's own O, N, halogen, Si, B, Al or Zn species crowd only each other (but for O beside a halide or oxide precursor), and that all the rest crowd each other. In DFT's layers those groups do crowd each other. The assumption stands in for a real layer's defects and for reactions on top of it, so the groups' amounts can add up to more than a real face holds. One further run has a single group. Where a layer was calculated in two cells, and its lone fragment binds more strongly in the wider one than in the narrower, that gain is left out, as is any smaller repulsion."}, "checks_against_measurements": ["This model missed our pass mark against published processes (70% of each outcome right, and temperatures within 50 K, better than guessing their median and 75% in order). So did an earlier version, whose cases guided its changes. It ran at its own doses, on flat faces, and is fitted to no case, but wasn't built blind to any. Growth counted, self-limited or not, at any temperature that the paper tried, unless one foreign solid stayed favoured. The figures are rev-vdW-DF2's. Its new cases are too few for a pass. Of 6 processes that grew the metal, it grew it in 3, but all of those are just old cases with one more dose. In 6 that grew an oxide or a nitride, it grew no metal, but nothing else either. For 7 precursors, its temperatures of decomposition were a mean 219 K from the published ones (42% of the absolute temperature; +162 K with its sign), or 120 K (23%; +40 K) if their carbon can become graphite, against 85 K for guessing their median. Many of the published ones are only upper bounds, and one is disputed. On the old cases, which are no test of the changes, it grew the metal in 19 of the 24 that did (RPBE in 4, and rev-vdW-DF2 in 2 if every adsorbate crowds every other), and wrongly in 3 of the 11 that didn't. It was off by 78 K (16%; +58 K) in 18 lowest reported temperatures of growth, against 47 K for guessing, and by 267 K (50%; +255 K) in 8 of decomposition, or 126 K (24%; +37 K) with graphite, against 86 K. Temperatures outside 50 to 650 °C count as those ends, and without graphite 9 of the 15 precursors didn't decompose below 650 °C. Most of the processes that grew the metal burn the ligands of Ru, Rh or Ir, and none confirms the model's growth from a chloride, or of a silicide or an aluminide.", "Against the tabulated enthalpies of 26 whole reactions of 12 precursors (halides, carbonyls and RuO₄), for each molecule of precursor, the mean absolute error was 1.57 eV (47% of the mean size) in rev-vdW-DF2, 1.59 (47%) in r²SCAN+rVV10, 1.94 (57%) in optB88-vdW and 1.76 (52%) in RPBE. Every one was too far uphill in every method, so the methods' spread doesn't show this error. VASP repeated three of them in all but RPBE, and was a further 0.05 to 0.36 eV uphill (2% to 13% of the error). In rev-vdW-DF2, 93 differences between them of over 0.3 eV (5.1 on average) were 15% off, and 95% had the right sign. So rev-vdW-DF2 missed our pass mark (0.5 eV and 15%). For 3 that burn two precursors' ligands, the mean absolute error was 5.53 eV (8.9% of the mean size) in rev-vdW-DF2, 4.46 (7.1%) in r²SCAN+rVV10, 5.67 (9.1%) in optB88-vdW and 4.88 (7.8%) in RPBE. So rev-vdW-DF2 missed our pass mark (the same).", "Against 15 barriers of small molecules on Ru, Rh, Ir and NiAl, derived from measurements (three are those of functionals that match molecular beams, one of them RPBE), the mean absolute error was 0.41 eV (46% of the mean size) in rev-vdW-DF2, 0.50 (55%) in r²SCAN+rVV10, 0.35 (39%) in optB88-vdW and 0.16 (18%) in RPBE. On average rev-vdW-DF2 put the 7 from the gas 0.56 eV (77%) too low, the 5 splittings on the surface 0.29 eV (31%) too low and the 3 recombinations 0.28 eV (22%) too high. In rev-vdW-DF2, 29 differences between them of over 0.2 eV (0.87 on average) were 58% off, and 86% had the right sign. So rev-vdW-DF2 missed our pass mark (0.2 eV and 25%, with differences under 50% off and 85% right in sign). RPBE met it. Trends between faces are barely tested. No measured case had a halogen, a precursor or a large ligand, or was on Mo or a silicide.", "Against 9 binding energies of H, O and small molecules on Ru, Rh and Ir, derived from measurements, the mean absolute error was 0.33 eV (29% of the mean size) in rev-vdW-DF2, 0.49 (43%) in r²SCAN+rVV10, 0.33 (29%) in optB88-vdW and 0.29 (25%) in RPBE. In rev-vdW-DF2, all of them were too strong. RPBE's error is mostly that of NH₃ and two alkanes, which it binds too weakly or not at all. In rev-vdW-DF2, 7 differences between them of over 0.2 eV (0.61 on average) were 25% off, and 100% had the right sign. So rev-vdW-DF2 missed our pass mark (0.2 eV and 25%, with differences under 50% off and 85% right in sign). Trends between faces are barely tested. No measured case had a halogen, a precursor or a large ligand, or was on Mo or a compound."], "this_network": {"fragments": 98, "steps": {"with a saddle": 127, "with no saddle on their lowest proposed path": 1, "with an estimated top": 3, "dropped, since a fragment of theirs falls apart by itself": 2}, "layers": 17}, "how_steps_are_given": "Each functional's list is the reaction energy and the barrier (electronic, in eV), and log10 of the rate constant per second at 200, 300 and 400 °C. All are for the bare face, and count from reactants that lie apart, so crowding changes them. A rate is the constant times each reactant's coverage, and a landing's is for one site at its dose's pressure. The bonds and the prefactor are rev-vdW-DF2's, and the prefactor goes with the electronic barrier at 300 °C. The lists of fastest steps rank only scissions, chosen transfers and desorption, and not additions or most other reverse steps, which may be faster.", "cycle": {"simulation": "rev-vdW-DF2's at 400 °C", "outcome": "the cycles deposit an excess of the co-reactant's metal, with solid C favoured; the co-reactant by itself, from the clean face, goes on depositing its own metal", "route": "A closed route for one unit of film, which doesn't run at any useful rate. It's pieced together from the commonest steps in any of that simulation's cycles, with a preference for taking up a co-reactant and for ordinary by-products.", "net": {"reaction": "Cu(hfac)(vtms)(g) + 3 Al(CH3CH(CH2)CH3)3(g) → CuAl2(s) + Al(CH3CH(CH2)CH3)2(hfac)(g) + vtms(g) + 7/2 CH3CH(CH3)CH3(g) + 7/2 CH3C(CH2)CH3(g)", "electronic energy, and free energy at 200, 300 and 400 °C with each gas at 1 bar, in eV": {"rev-vdW-DF2": [-2.49, -6.25, -6.99, -7.71], "r²SCAN+rVV10": [-2.48, -6.23, -6.97, -7.7], "optB88-vdW": [-2.13, -5.88, -6.62, -7.35], "RPBE": [-3.47, -7.23, -7.97, -8.69]}, "agreement": "The functionals agree on the sign at 300 °C, where they differ by up to 1.35 eV, or 19% of its mean size.", "by_other_methods": {"about": "Enthalpy at 298 K, partly from measurement. The gases and the solid's free atoms are in each method, in Gaussians, with rev-vdW-DF2's vibrations. The atoms condense by their elements' measured enthalpies of sublimation (CRC Handbook, 2000), and a compound forms from its elements in rev-vdW-DF2. It has no spin–orbit coupling, whose lowering of a heavy atom would put deposition further downhill. No rate or simulation uses it. Against the tabulated enthalpies of 12 reductions of gaseous halides and oxides by H₂, the mean absolute error was 0.46 eV (20% of the mean size) in ωB97M-V, 0.55 (23%) in ωB97M(2) and 0.35 (15%) in CCSD(T). So ωB97M-V missed our pass mark (0.5 eV and 15%). On the 26 reactions by which the slabs' methods were checked, the mean absolute error was 0.72 eV (21% of the mean size) in ωB97M-V, 0.85 (25%) in ωB97M(2) and 0.32 (9.4%) in CCSD(T). On the 3 that burn ligands, the mean absolute error was 1.68 eV (2.7% of the mean size) in ωB97M-V, 1.68 (2.7%) in ωB97M(2) and 0.32 (2.1%) in CCSD(T) (on the 1 that gave a value). No scored case had Rh or Ir.", "enthalpy_at_25_°C_eV": {"ωB97M-V": -2.19, "ωB97M(2)": -1.92}}}, "doses": [{"dose": "Cu(hfac)(vtms)", "sum": "Al(s) + Cu(hfac)(vtms)(g) + 2 Al* → CuAl2(s) + Al(hfac)* + vtms(g)", "steps": [{"step": "Cu(hfac)(vtms)(g) → Cu(hfac)(vtms)*", "rev-vdW-DF2": [-3.35, 0.0, 3.6, 3.6, 3.5], "r²SCAN+rVV10": [-3.55, 0.0, 3.6, 3.6, 3.5], "optB88-vdW": [-3.68, 0.0, 3.6, 3.6, 3.5], "RPBE": [-1.24, 0.0, 3.6, 3.6, 3.5]}, {"step": "Cu(hfac)(vtms)* → Cu(vtms)* + hfac*, with no saddle by assumption", "note": "Many starts of Cu(hfac)(vtms)* fell apart as they relaxed on the learned potential PET-MAD, so the simulation lets it split and rejoin with no saddle, beside any path that has one. DFT didn't test that.", "reaction_energy_eV": {"rev-vdW-DF2": -1.07, "r²SCAN+rVV10": -1.0, "optB88-vdW": -1.06, "RPBE": -1.0}}, {"step": "Cu(vtms)* → Cu* + vtms*", "rev-vdW-DF2": [-0.2, 0.31, 8.6, 9.1, 9.5], "r²SCAN+rVV10": [-0.37, 0.39, 7.8, 8.5, 8.9], "optB88-vdW": [-0.3, 0.18, 10.0, 10.3, 10.5], "RPBE": [-0.02, 0.56, 6.0, 6.9, 7.6], "bonds_at_the_saddle": "Cu–C 2.76 Å", "log10_prefactor": 11.9}, {"step": "vtms* → vtms(g)", "rev-vdW-DF2": [1.48, 1.48, 2.8, 5.5, 7.3], "r²SCAN+rVV10": [1.71, 1.71, 0.4, 3.5, 5.6], "optB88-vdW": [1.58, 1.58, 1.7, 4.6, 6.5], "RPBE": [0.54, 0.54, 12.9, 13.1, 13.1], "log10_prefactor": 18.5}, {"step": "Al(s) → Al*", "reaction_energy_eV": {"rev-vdW-DF2": 0.06, "r²SCAN+rVV10": 0.16, "optB88-vdW": 0.0, "RPBE": 0.04}}, {"step": "Al* + hfac* → Al(hfac)*", "rev-vdW-DF2": [0.67, 0.75, 4.9, 6.4, 7.5], "r²SCAN+rVV10": [0.45, 0.75, 4.9, 6.4, 7.5], "optB88-vdW": [0.78, 0.83, 4.1, 5.7, 6.9], "RPBE": [0.7, 0.77, 4.8, 6.3, 7.3], "bonds_at_the_saddle": "Al–O 2.70 Å", "log10_prefactor": 13.0}, {"step": "Cu* → Cu(s)", "reaction_energy_eV": {"rev-vdW-DF2": -0.4, "r²SCAN+rVV10": -0.4, "optB88-vdW": -0.36, "RPBE": -0.32}}, {"step": "3 Cu(s) + Al* → Cu3Al(s)", "times": "1/3", "reaction_energy_eV": {"rev-vdW-DF2": -0.82, "r²SCAN+rVV10": -0.97, "optB88-vdW": -0.73, "RPBE": -0.79}}, {"step": "1/5 Cu3Al(s) + Al* → 3/5 CuAl2(s)", "times": "5/3", "reaction_energy_eV": {"rev-vdW-DF2": -0.21, "r²SCAN+rVV10": -0.28, "optB88-vdW": -0.16, "RPBE": -0.17}}]}, {"dose": "Al(CH3CH(CH2)CH3)3", "sum": "3 Al(CH3CH(CH2)CH3)3(g) + Al(hfac)* → Al(s) + Al(CH3CH(CH2)CH3)2(hfac)(g) + 2 Al* + 7/2 CH3CH(CH3)CH3(g) + 7/2 CH3C(CH2)CH3(g)", "steps": [{"step": "Al(CH3CH(CH2)CH3)3(g) → Al(CH3CH(CH2)CH3)3*", "times": "3", "rev-vdW-DF2": [-1.32, 0.0, 4.8, 4.7, 4.7], "r²SCAN+rVV10": [-1.38, 0.0, 4.8, 4.7, 4.7], "optB88-vdW": [-1.46, 0.0, 4.8, 4.7, 4.7], "RPBE": [0.31, 0.31, -4.7, -4.0, -3.4]}, {"step": "Al(CH3CH(CH2)CH3)3* → Al(CH3CH(CH2)CH3)2* + CH3CH(CH2)CH3*", "times": "3", "note": "Its lowest proposed path had no saddle. Any further barrier is the height of a pose on that path over the lowest one.", "rev-vdW-DF2": [-0.23, 9.6, 10.0, 10.3], "r²SCAN+rVV10": [-0.08, 0.19, 10.0, 10.4, 10.6], "optB88-vdW": [0.32, 8.7, 9.2, 9.6], "RPBE": [-0.52, 0.48, 7.0, 7.9, 8.5], "log10_prefactor": 12.1}, {"step": "Al(CH3CH(CH2)CH3)2* → Al(CH3CH(CH2)CH3)* + CH3CH(CH2)CH3*", "times": "3", "rev-vdW-DF2": [-0.12, 0.18, 10.3, 10.7, 10.9], "r²SCAN+rVV10": [-0.23, 0.08, 11.3, 11.5, 11.6], "optB88-vdW": [-0.02, 0.28, 9.3, 9.8, 10.2], "RPBE": [-0.29, 0.18, 10.3, 10.6, 10.9], "bonds_at_the_saddle": "Al–C 2.84 Å", "log10_prefactor": 12.2}, {"step": "Al(CH3CH(CH2)CH3)* → Al* + CH3CH(CH2)CH3*", "times": "3", "rev-vdW-DF2": [-0.18, 0.36, 8.5, 9.2, 9.6], "r²SCAN+rVV10": [-0.03, 0.47, 7.3, 8.2, 8.8], "optB88-vdW": [-0.22, 0.37, 8.5, 9.1, 9.6], "RPBE": [-0.14, 0.5, 7.0, 7.9, 8.6], "bonds_at_the_saddle": "Al–C 2.35 Å", "log10_prefactor": 12.4}, {"step": "Al(hfac)* + CH3CH(CH2)CH3* → Al(CH3CH(CH2)CH3)(hfac)*", "rev-vdW-DF2": [-0.94, 9.5, 10.0, 10.4], "r²SCAN+rVV10": [-0.98, 0.39, 8.3, 9.0, 9.5], "optB88-vdW": [-1.02, 0.23, 10.1, 10.5, 10.8], "RPBE": [-0.95, 0.11, 11.3, 11.5, 11.6], "bonds_at_the_saddle": "Al–C 3.19 Å", "log10_prefactor": 12.5}, {"step": "Al(CH3CH(CH2)CH3)(hfac)* + CH3CH(CH2)CH3* → Al(CH3CH(CH2)CH3)2(hfac)*", "note": "In DFT further bonds parted beyond its top.", "rev-vdW-DF2": [0.39, 0.95, 2.2, 4.0, 5.2], "r²SCAN+rVV10": [0.44, 0.97, 2.0, 3.8, 5.1], "optB88-vdW": [0.35, 0.9, 2.7, 4.4, 5.6], "RPBE": [0.63, 1.05, 1.1, 3.0, 4.4], "bonds_at_the_saddle": "Al–C 2.71 Å", "log10_prefactor": 12.3}, {"step": "Al(CH3CH(CH2)CH3)2(hfac)* → Al(CH3CH(CH2)CH3)2(hfac)(g)", "rev-vdW-DF2": [2.69, 2.69, -8.0, -3.0, 0.5], "r²SCAN+rVV10": [2.76, 2.76, -8.7, -3.6, -0.1], "optB88-vdW": [2.99, 2.99, -11.2, -5.7, -1.8], "RPBE": [0.43, 0.43, 13.0, 13.1, 13.1], "log10_prefactor": 20.7}, {"step": "CH3CH(CH2)CH3* → CH3C(CH2)CH3* + H*", "times": "7/2", "rev-vdW-DF2": [0.9, 4.7, 6.2, 7.2], "r²SCAN+rVV10": [0.19, 0.96, 4.0, 5.6, 6.7], "optB88-vdW": [0.22, 0.9, 4.7, 6.2, 7.2], "RPBE": [0.54, 1.03, 3.3, 5.0, 6.2], "bonds_at_the_saddle": "C–H 1.97 Å", "log10_prefactor": 14.1}, {"step": "CH3CH(CH2)CH3* + H* → CH3CH(CH3)CH3*", "times": "7/2", "rev-vdW-DF2": [-0.33, 1.13, 1.0, 3.1, 4.6], "r²SCAN+rVV10": [-0.4, 1.02, 2.2, 4.1, 5.4], "optB88-vdW": [-0.26, 1.26, -0.4, 1.9, 3.6], "RPBE": [-0.44, 1.19, 0.4, 2.6, 4.2], "bonds_at_the_saddle": "C–H 1.54 Å", "log10_prefactor": 13.0}, {"step": "CH3CH(CH3)CH3* → CH3CH(CH3)CH3(g)", "times": "7/2", "rev-vdW-DF2": [0.35, 0.35, 11.8, 12.3, 12.6], "r²SCAN+rVV10": [0.33, 0.33, 12.0, 12.4, 12.7], "optB88-vdW": [0.43, 0.43, 10.9, 11.6, 12.0], "RPBE": [-0.15, 0.0, 13.0, 13.1, 13.1], "log10_prefactor": 15.4}, {"step": "CH3C(CH2)CH3* → CH3C(CH2)CH3(g)", "times": "7/2", "rev-vdW-DF2": [0.97, 0.97, 7.5, 9.2, 10.4], "r²SCAN+rVV10": [1.15, 1.15, 5.6, 7.7, 9.1], "optB88-vdW": [1.04, 1.04, 6.8, 8.6, 9.9], "RPBE": [0.12, 0.12, 13.0, 13.1, 13.1], "log10_prefactor": 17.8}, {"step": "Al* → Al(s)", "reaction_energy_eV": {"rev-vdW-DF2": -0.06, "r²SCAN+rVV10": -0.16, "optB88-vdW": 0.0, "RPBE": -0.04}}]}]}, "competing_reactions": {"fastest_steps_of_each_reactant_and_ligand": {"Cu(hfac)(vtms)*": [{"step": "Cu(hfac)(vtms)* → Cu(vtms)* + hfac*, with no saddle by assumption", "values": "as above"}, {"step": "Cu(hfac)(vtms)* → Cu(vtms)* + hfac*", "rev-vdW-DF2": [-1.07, 0.12, 11.5, 11.7, 11.9], "r²SCAN+rVV10": [-1.0, 0.23, 10.3, 10.7, 11.1], "optB88-vdW": [-1.06, 0.09, 11.9, 12.0, 12.2], "RPBE": [-1.0, 0.09, 11.9, 12.0, 12.1], "bonds_at_the_saddle": "Cu–O 2.53 Å", "log10_prefactor": 12.8}, {"step": "Cu(hfac)(vtms)* + H* → Cu(vtms)* + Hhfac*", "note": "Its top isn't a converged saddle, but is held where a learned potential's was.", "rev-vdW-DF2": [-0.47, 0.81, 4.8, 6.2, 7.2], "r²SCAN+rVV10": [-0.58, 0.81, 4.8, 6.2, 7.2], "optB88-vdW": [-0.3, 0.98, 3.0, 4.8, 6.0], "RPBE": [-0.43, 0.98, 3.0, 4.8, 6.0], "log10_prefactor": 13.3}, {"step": "Cu(hfac)(vtms)* → Cu(hfac)(vtms)(g)", "rev-vdW-DF2": [3.35, 3.35, -16.0, -9.8, -5.5], "r²SCAN+rVV10": [3.55, 3.55, -18.1, -11.6, -7.0], "optB88-vdW": [3.68, 3.68, -19.5, -12.7, -8.0], "RPBE": [1.24, 1.24, 6.6, 8.8, 10.3], "log10_prefactor": 19.7}], "Al(CH3CH(CH2)CH3)3*": [{"step": "Al(CH3CH(CH2)CH3)3* → Al(CH3CH(CH2)CH3)2* + CH3CH(CH2)CH3*", "values": "as above"}, {"step": "Al(CH3CH(CH2)CH3)3* → Al(CH3CH(CH2)CH3)3(g)", "rev-vdW-DF2": [1.32, 1.32, 5.2, 7.5, 9.1], "r²SCAN+rVV10": [1.38, 1.38, 4.5, 6.9, 8.6], "optB88-vdW": [1.46, 1.46, 3.7, 6.3, 8.0], "RPBE": [-0.31, 0.0, 13.0, 13.1, 13.1], "log10_prefactor": 19.1}], "vtms*": [{"step": "vtms* → vtms(g)", "values": "as above"}, {"step": "vtms* → Si(CH3)3* + CH2CH*", "rev-vdW-DF2": [-0.05, 1.16, 0.1, 2.2, 3.7], "r²SCAN+rVV10": [0.11, 1.3, -1.4, 1.0, 2.7], "optB88-vdW": [-0.07, 1.2, -0.3, 1.9, 3.4], "RPBE": [-0.09, 1.34, -1.7, 0.7, 2.4], "bonds_at_the_saddle": "C–Si 2.60 Å", "log10_prefactor": 12.5}, {"step": "vtms* → Si(CH3)2(CHCH2)* + CH3*", "rev-vdW-DF2": [0.14, 1.68, -4.9, -1.9, 0.3], "r²SCAN+rVV10": [0.3, 1.94, -7.7, -4.2, -1.7], "optB88-vdW": [0.1, 1.69, -5.1, -2.0, 0.2], "RPBE": [0.2, 1.74, -5.6, -2.4, -0.2], "bonds_at_the_saddle": "Si–C 2.76 Å", "log10_prefactor": 12.9}], "hfac*": [{"step": "hfac* → CF3CCHC(CF3)O* + O*", "rev-vdW-DF2": [-1.23, 0.22, 10.9, 11.3, 11.6], "r²SCAN+rVV10": [-1.44, 0.23, 10.7, 11.1, 11.5], "optB88-vdW": [-1.3, 0.18, 11.3, 11.6, 11.9], "RPBE": [-1.35, 0.21, 11.0, 11.4, 11.6], "bonds_at_the_saddle": "C–O 1.89 Å", "log10_prefactor": 13.2}, {"step": "hfac* → CF2C(O)CHC(CF3)O* + F*", "rev-vdW-DF2": [-1.74, 0.4, 9.0, 9.8, 10.4], "r²SCAN+rVV10": [-1.78, 0.28, 10.4, 10.9, 11.3], "optB88-vdW": [-1.8, 0.46, 8.4, 9.3, 10.0], "RPBE": [-1.77, 0.38, 9.3, 10.0, 10.6], "bonds_at_the_saddle": "C–F 1.66 Å", "log10_prefactor": 13.3}, {"step": "hfac* → CF3C(O)CC(CF3)O* + H*", "rev-vdW-DF2": [0.95, 2.13, -8.1, -4.3, -1.7], "r²SCAN+rVV10": [0.96, 2.1, -7.8, -4.1, -1.5], "optB88-vdW": [0.93, 2.2, -8.9, -5.0, -2.3], "RPBE": [0.8, 2.04, -7.2, -3.6, -1.1], "bonds_at_the_saddle": "C–H 1.75 Å", "log10_prefactor": 14.4}], "CH3CH(CH2)CH3*": [{"step": "CH3CH(CH2)CH3* → CH3C(CH2)CH3* + H*", "values": "as above"}]}, "the_precursor_alone": {"about": "One dose and purge of the precursor on the clean face at 400 °C, in rev-vdW-DF2's simulation.", "gases_given_off_less_taken_up_per_nm2": {"Cu(hfac)(vtms)(g)": -1.3, "vtms(g)": 1.3, "H2(g)": 0.068, "C2H2(g)": 0.0089}, "left_on_each_nm2": {"F*": 7.2, "Al*": 3.2, "O*": 2.4, "CCCHCC*": 1.0, "CCCCC*": 0.16, "Al(hfac)*": 0.077}, "one_of_its_routes": "CuAl2(s) + Cu(hfac)(vtms)(g) → 2 CuAl(s) + vtms(g) + CCCHCC* + 6 F* + 2 O*", "steps": [{"step": "Cu(hfac)(vtms)(g) → Cu(hfac)(vtms)*", "values": "as above"}, {"step": "Cu(hfac)(vtms)* → Cu(vtms)* + hfac*, with no saddle by assumption", "values": "as above"}, {"step": "hfac* → CF3CCHC(CF3)O* + O*", "values": "as above"}, {"step": "CF3CCHC(CF3)O* → CF3CCHC(CF2)O* + F*", "rev-vdW-DF2": [-1.98, 0.35, 9.9, 10.5, 10.9], "r²SCAN+rVV10": [-1.88, 0.46, 8.7, 9.5, 10.1], "optB88-vdW": [-2.04, 0.4, 9.4, 10.1, 10.6], "RPBE": [-1.84, 0.37, 9.7, 10.3, 10.8], "bonds_at_the_saddle": "C–F 1.59 Å", "log10_prefactor": 13.6}, {"step": "CF3CCHC(CF2)O* → CF2CCHC(CF2)O* + F*", "rev-vdW-DF2": [-1.28, 0.3, 9.0, 9.6, 10.0], "r²SCAN+rVV10": [-1.03, 0.32, 8.8, 9.4, 9.9], "optB88-vdW": [-1.44, 0.28, 9.3, 9.8, 10.2], "RPBE": [-1.37, 0.33, 8.8, 9.4, 9.8], "bonds_at_the_saddle": "C–F 1.58 Å", "log10_prefactor": 12.3}, {"step": "CF2CCHC(CF2)O* → CFCCHC(CF2)O* + F*", "rev-vdW-DF2": [-1.93, 0.13, 11.1, 11.4, 11.5], "r²SCAN+rVV10": [-2.09, 0.16, 10.9, 11.1, 11.3], "optB88-vdW": [-2.04, 0.12, 11.2, 11.4, 11.6], "RPBE": [-1.94, 0.17, 10.7, 11.0, 11.3], "bonds_at_the_saddle": "C–F 1.56 Å", "log10_prefactor": 12.5}, {"step": "Cu(vtms)* → Cu* + vtms*", "values": "as above"}, {"step": "CFCCHC(CF2)O* → CF2CCHCCF* + O*", "rev-vdW-DF2": [-1.12, 1.16, 2.0, 4.1, 5.6], "r²SCAN+rVV10": [-1.19, 1.08, 2.9, 4.8, 6.2], "optB88-vdW": [-1.22, 1.09, 2.9, 4.8, 6.2], "RPBE": [-1.14, 1.11, 2.6, 4.6, 6.0], "bonds_at_the_saddle": "O–C 1.96 Å", "log10_prefactor": 14.4}, {"step": "vtms* → vtms(g)", "values": "as above"}, {"step": "CF2CCHCCF* → CCCHCCF2* + F*", "rev-vdW-DF2": [-1.98, 0.06, 11.7, 11.8, 11.9], "r²SCAN+rVV10": [-2.16, 0.0, 12.8, 12.7, 12.6], "optB88-vdW": [-2.02, 0.09, 11.4, 11.6, 11.7], "RPBE": [-1.79, 0.21, 10.1, 10.5, 10.7], "bonds_at_the_saddle": "F–C 1.41 Å", "log10_prefactor": 12.4}, {"step": "CCCHCCF2* → CCCHCCF* + F*", "rev-vdW-DF2": [-1.9, 10.0, 10.5, 10.8], "r²SCAN+rVV10": [-1.97, 0.33, 9.4, 10.0, 10.4], "optB88-vdW": [-2.08, 0.25, 10.3, 10.7, 11.0], "RPBE": [-2.2, 0.32, 9.6, 10.1, 10.5], "bonds_at_the_saddle": "C–F 1.62 Å", "log10_prefactor": 12.9}, {"step": "CCCHCCF* → CCCHCC* + F*", "rev-vdW-DF2": [-1.38, 0.4, 9.0, 9.6, 10.1], "r²SCAN+rVV10": [-1.46, 0.5, 8.0, 8.8, 9.4], "optB88-vdW": [-1.45, 0.41, 8.8, 9.6, 10.1], "RPBE": [-1.42, 0.46, 8.3, 9.1, 9.7], "bonds_at_the_saddle": "C–F 1.57 Å", "log10_prefactor": 13.2}, {"step": "Cu* → Cu(s)", "values": "as above"}, {"step": "CuAl2(s) → CuAl(s) + Al*", "reaction_energy_eV": {"rev-vdW-DF2": 0.12, "r²SCAN+rVV10": 0.16, "optB88-vdW": 0.06, "RPBE": 0.08}}, {"step": "Cu(s) + Al* → CuAl(s)", "reaction_energy_eV": {"rev-vdW-DF2": -0.51, "r²SCAN+rVV10": -0.64, "optB88-vdW": -0.46, "RPBE": -0.46}}]}, "by_thermodynamics": {"about": "Each reactant's most favourable overall reaction by itself or with the film, whatever its rate, among the calculated solids and this network's gases, by rev-vdW-DF2's free energy at 300 °C.", "Cu(hfac)(vtms)": {"reaction": "49/3 CuAl2(s) + Cu(hfac)(vtms)(g) → 2/3 Al2O3(s) + 3 Al4C3(s) + 2 AlF3(s) + 52/3 CuAl(s) + SiC(s) + 13/2 H2(g)", "electronic energy, and free energy at 200, 300 and 400 °C with each gas at 1 bar, in eV": {"rev-vdW-DF2": [-26.06, -28.66, -28.89, -29.12], "r²SCAN+rVV10": [-29.19, -31.79, -32.02, -32.25], "optB88-vdW": [-29.01, -31.61, -31.84, -32.07], "RPBE": [-19.35, -21.95, -22.18, -22.41]}, "agreement": "The functionals agree on the sign at 300 °C, where they differ by up to 9.84 eV, or 34% of its mean size."}, "Al(CH3CH(CH2)CH3)3": {"reaction": "15 CuAl2(s) + Al(CH3CH(CH2)CH3)3(g) → 4 Al4C3(s) + 15 CuAl(s) + 27/2 H2(g)", "electronic energy, and free energy at 200, 300 and 400 °C with each gas at 1 bar, in eV": {"rev-vdW-DF2": [-0.11, -8.96, -10.18, -11.41], "r²SCAN+rVV10": [-1.22, -10.07, -11.29, -12.53], "optB88-vdW": [-2.21, -11.07, -12.28, -13.52], "RPBE": [4.14, -4.71, -5.93, -7.16]}, "agreement": "The functionals agree on the sign at 300 °C, where they differ by up to 6.35 eV, or 64% of its mean size."}}, "decomposition_in_the_gas": {"method": "Single points in Gaussian bases in our DFT code, on PBE0-D3(BJ) structures, for the single steps that a search with the learned potential OrbMol-v2 found likeliest. Saddles have transition-state theory's rates, and bonds that break without one a ceiling, from rejoining at every collision. The rates are for 10 Pa of the vapour in 100 Pa of N2, and are forward ones alone, so less is lost where the products rejoin. Surfaces, chains and routes of several steps aren't counted, and can be far faster. Against 5 measured rates of silanes' and aluminium alkyls' eliminations at high pressure, the rates were off by a mean factor of 18.1 in ωB97M-V, 19.8 in PBE0-D3(BJ) and 86.0 in r²SCAN-D4. As free-energy barriers, in ωB97M-V, 8 differences between them of over 0.2 eV (0.68 on average) were 29% off, and 100% had the right sign. So ωB97M-V missed our pass mark (tenfold, with differences under 50% off and 85% right in sign). No transition metal's rate was checked, nor the slowing at low pressure. These rates aren't in the simulation.", "Cu(hfac)(vtms)": {"fastest_at_400_°C": "Cu(hfac)(vtms) → Cu(hfac) + vtms", "log10 of a ceiling on the calculated channels' forward rate per second at 200, 300 and 400 °C": {"ωB97M-V": [1.1, 4.4, 6.4], "PBE0-D3(BJ)": [-0.4, 3.1, 5.6], "r²SCAN-D4": [-4.1, 0.1, 3.0], "ωB97M(2)": [-2.0, 1.8, 4.5], "CCSD(T)": [-1.2, 2.4, 5.0]}}, "Al(CH3CH(CH2)CH3)3": {"fastest_at_400_°C": "Al(CH3CH(CH2)CH3)3 → AlH(CH3CH(CH2)CH3)2 + CH3C(CH2)CH3", "doubts": ["Some of these results are doubtful; see the notes after them."], "log10 of the calculated channels' forward rate per second at 200, 300 and 400 °C": {"ωB97M-V": [1.4, 3.6, 5.1], "PBE0-D3(BJ)": [2.2, 4.3, 5.7], "r²SCAN-D4": [3.6, 5.4, 6.4], "ωB97M(2)": [1.1, 3.3, 4.9], "CCSD(T)": [1.1, 3.3, 4.9]}, "notes_on_the_results": {"doubts": ["This molecule is one of the check's. At 140 °C and high pressure, ωB97M-V's rate for single molecules is 280 times too fast."]}}}}, "simulated_growth": {"about": "Simulated every 25 °C. Growth is the metal's atoms a nm² in the last cycle, and counts from 0.15. It's unlimited, as in chemical vapour deposition, if it's over 30 or if a dose of the precursor by itself still deposits over a quarter as much after 200 to 1,900 s of it, on the shared steps, which lack any traps or routes that this cycle's add. That deposit may then still be changing, by tenfold or more. What one reactant deposits otherwise is named at about that share, and etching is a net loss of the metal. Such rates assume an endless supply of gas. Self-limited growth needn't be saturated, since the cycle may clear the residues that stop a reactant by itself. A window is where growth is self-limited, the metal's share of the deposit is within 9 at.% of the film's, the precursor doesn't go on depositing with its residues, and no foreign solid is named. One is named only if it's favoured at the end of every dose (in unlimited growth, of the precursor's), among the elements and the incomplete set of compounds, nearly all binary, that were calculated. The face also has to hold over one atom a nm² of each of its foreign elements, even if only in whole ligands, so a solid may be favoured within a window too. Of several, the one that gains most for each of its atoms is named, though another may be more stable. All four functionals put every checked deposition from a halide, a carbonyl or RuO4 too far uphill, by about half of its enthalpy's mean size, so a lack of growth, or etching, may be false even where they agree.", "doubt": "The precursor's carbon has no sink in the model's main runs, so any that stays shuts the face, and limits the growth by assumption. A lack of deposition by the precursor alone, or a window's upper end, is therefore no sign that it's stable. In the other limit, if its carbon can also become graphite with no barrier, which may be too easy, the precursor alone still stops up to 650 °C in rev-vdW-DF2. Other residues, or fragments that don't reach bare C, can still shut the face, so that is no sign of stability either. Near or below the simulated amounts of F*, DFT's layers rebuild the face or react, so their saturation is unsure, and a real face may go on reacting.", "rev-vdW-DF2": {"outcomes": {"50 to 100 °C": "no growth of CuAl2, with solid Al2O3 favoured; the co-reactant by itself, from the clean face, goes on depositing its own metal", "125 °C": "no growth of CuAl2, with solid C favoured; the co-reactant by itself, from the clean face, goes on depositing its own metal", "150 to 175 °C": "no growth of CuAl2, with solid Al2O3 favoured; the co-reactant by itself, from the clean face, goes on depositing its own metal", "200 to 350 °C": "no growth of CuAl2, with solid C favoured; the co-reactant by itself, from the clean face, goes on depositing its own metal", "375 to 400 °C": "the cycles deposit an excess of the co-reactant's metal, with solid C favoured; the co-reactant by itself, from the clean face, goes on depositing its own metal", "425 to 650 °C": "the cycles deposit an excess of the co-reactant's metal, with solid Al2O3 favoured; the co-reactant by itself, from the clean face, goes on depositing its own metal"}, "°C": [100, 150, 200, 250, 300, 350, 400], "Cu in a cycle": [0, 0, 0, 0, 0, 0, 0.027], "Al in a cycle": [0, 0, 0, 0, 0, 0, 29], "Cu from the precursor alone, with no sink for its carbon": [0, 0, 0, 0, 0, 0, 0], "Cu from the precursor alone, if its residues can form solids, and its carbon graphite, with no barrier": [0, 0, 0, 0, 0, 0, 0], "atoms from Al(CH3CH(CH2)CH3)3 alone, in one dose after a long exposure of the clean face": [3500, 58000, 550000, 3400000, 7800000, 7400000, 6700000], "still_changing_in_the_last_cycle": "400 to 550 and 600 °C", "C left in broken ligands by its first dose": [7.3, 7.3, 5.8, 5.8, 6.0, 6.4, 5.9], "at_350_°C_where_the_cycles_give_no_growth": {"left_on_each_nm2": {"F*": 7.7, "Al*": 3.5, "O*": 2.6, "CCCHCC*": 1.1}, "most_limiting_step": "None was confirmed. Making CHCC* → CCC* + H* ten times faster both ways raises the growth a few cycles later from -4.4e-09 to 2.9e-07, the most of 23 tried that pile up no residue, but that gain fades. Over the last 20 of 200 more cycles the mean growth is 1.5e-07 with that haste, and 5.8e-05 without. No other step was followed so long."}}, "r²SCAN+rVV10": {"outcomes": {"50 to 275 °C": "no growth of CuAl2, with solid Al2O3 favoured; the co-reactant by itself, from the clean face, goes on depositing its own metal", "300 to 400 °C": "no growth of CuAl2, with solid C favoured; the co-reactant by itself, from the clean face, goes on depositing its own metal", "425 to 475 °C": "the cycles deposit an excess of the co-reactant's metal, with solid C favoured; the co-reactant by itself, from the clean face, goes on depositing its own metal", "500 to 650 °C": "the cycles deposit an excess of the co-reactant's metal, with solid Al2O3 favoured; the co-reactant by itself, from the clean face, goes on depositing its own metal"}, "°C": [100, 150, 200, 250, 300, 350, 400], "Cu in a cycle": [0, 0, 0, 0, 0, 0], "Al in a cycle": [0, 0, 0, 0, 0, 0.033, 0.41], "Cu from the precursor alone, with no sink for its carbon": [0, 0, 0, 0, 0, 0, 0], "Cu from the precursor alone, if its residues can form solids, and its carbon graphite, with no barrier": [0, 0, 0, 0, 0, 0, 0], "atoms from Al(CH3CH(CH2)CH3)3 alone, in one dose after a long exposure of the clean face": [590, 12000, 28000, 150000, 840000, 3200000, 6400000], "still_changing_in_the_last_cycle": "425 and 475 to 550 °C", "C left in broken ligands by its first dose": [7.5, 5.8, 5.8, 5.9, 6.2, 6.1, 6.0], "at_400_°C_where_the_cycles_give_no_growth": {"left_on_each_nm2": {"F*": 8.2, "Al*": 7.6, "O*": 2.8, "Al(CH3CH(CH2)CH3)(hfac)*": 0.61}, "most_limiting_step": "Al(CH3CH(CH2)CH3)2(hfac)* → Al(CH3CH(CH2)CH3)2(hfac)(g), in the dose and purge of Al(CH3CH(CH2)CH3)3. Its barrier on the bare face is 2.76 eV. Made ten times faster both ways, it raises the growth a few cycles later from 0.074 to 0.12, the most of 14 tried that pile up no residue. Over the last 20 of 200 more cycles the mean growth is 0.084 with that haste, and 0.048 without."}}, "optB88-vdW": {"outcomes": {"50 to 200 °C": "no growth of CuAl2, with solid Al2O3 favoured; the co-reactant by itself, from the clean face, goes on depositing its own metal", "225 to 350 °C": "no growth of CuAl2, with solid C favoured; the co-reactant by itself, from the clean face, goes on depositing its own metal", "375 to 425 °C": "the cycles deposit an excess of the co-reactant's metal, with solid C favoured; the co-reactant by itself, from the clean face, goes on depositing its own metal", "450 to 650 °C": "the cycles deposit an excess of the co-reactant's metal, with solid Al2O3 favoured; the co-reactant by itself, from the clean face, goes on depositing its own metal"}, "°C": [100, 150, 200, 250, 300, 350, 400], "Cu in a cycle": [0, 0, 0, 0, 0, 0, 0.0055], "Al in a cycle": [0, 0, 0, 0, 0, 0.38, 2.8], "Cu from the precursor alone, with no sink for its carbon": [0, 0, 0, 0, 0, 0, 0], "Cu from the precursor alone, if its residues can form solids, and its carbon graphite, with no barrier": [0, 0, 0, 0, 0, 0, 0], "atoms from Al(CH3CH(CH2)CH3)3 alone, in one dose after a long exposure of the clean face": [1800, 32000, 320000, 2100000, 7800000, 7400000, 7000000], "still_changing_in_the_last_cycle": "325 and 450 to 650 °C", "C left in broken ligands by its first dose": [7.3, 5.8, 5.8, 5.9, 6.3, 6.1, 5.9], "at_350_°C_where_the_cycles_give_no_growth": {"left_on_each_nm2": {"Al*": 12, "F*": 10, "O*": 3.4, "Al(CH3CH(CH2)CH3)(hfac)*": 0.86}, "most_limiting_step": "None was found within a few cycles, but making Al(CH3CH(CH2)CH3)2(hfac)* → Al(CH3CH(CH2)CH3)2(hfac)(g) ten times faster both ways helps later. Over the last 20 of 200 more cycles the mean growth is 0.0036 with that haste, and 0.0015 without. No other step was followed so long."}}, "RPBE": {"outcomes": {"50 to 200 °C": "no growth of CuAl2, with solid Al2O3 favoured", "225 °C": "no growth of CuAl2, with solid C favoured", "250 °C": "no growth of CuAl2, with solid Al2O3 favoured", "275 to 650 °C": "no growth of CuAl2, with solid C favoured"}, "°C": [100, 150, 200, 250, 300, 350, 400], "Cu in a cycle": [0, 0, 0, 0, 0, 0, 0], "Al in a cycle": [0, 0, 0, 0, 0, 0, 0], "Cu from the precursor alone, with no sink for its carbon": [0, 0, 0, 0, 0, 0, 0], "Cu from the precursor alone, if its residues can form solids, and its carbon graphite, with no barrier": [0, 0, 0, 0, 0, 0, 0], "C left in broken ligands by its first dose": [7.0, 5.7, 5.7, 5.5, 5.5, 5.5, 5.4], "at_400_°C_where_the_cycles_give_no_growth": {"left_on_each_nm2": {"F*": 6.4, "Al*": 4.3, "O*": 2.2, "CCCCC*": 1.1}, "most_limiting_step": "The face is still slowly filling with C, F and O, of which the doses remove less than they bring."}}, "rev-vdW-DF2, if every adsorbate crowds every other": {"50 to 75 °C": "no growth of CuAl2, with solid Al2O3 favoured; the co-reactant by itself, from the clean face, goes on depositing its own metal", "100 to 650 °C": "no growth of CuAl2, with solid C favoured; the co-reactant by itself, from the clean face, goes on depositing its own metal"}}, "one_simulated_cycle": {"about": "Cycle 100 of rev-vdW-DF2's simulation at 400 °C, on each nm². Only the largest amounts are given.", "doses": [{"dose": "Cu(hfac)(vtms)", "gases_given_off_less_taken_up": {"Cu(hfac)(vtms)(g)": -0.027, "vtms(g)": 0.027}, "left_after_its_purge": {"Al*": 11, "F*": 8.6, "O*": 4.4}, "change_in_solids": {"Al(s)": -0.033}}, {"dose": "Al(CH3CH(CH2)CH3)3", "gases_given_off_less_taken_up": {"CH3C(CH2)CH3(g)": 88, "H2(g)": 44, "Al(CH3CH(CH2)CH3)3(g)": -29, "CH3CH(CH3)CH3(g)": 0.11, "HF(g)": 0.029, "Al(CH3CH(CH2)CH3)2(hfac)(g)": 0.024, "C2H2(g)": 0.0085}, "left_after_its_purge": {"Al*": 11, "F*": 8.6, "O*": 4.4}, "change_in_solids": {"Al(s)": 29}}], "atoms_still_piling_up_in_each_cycle": {"O": 0.0069}}, "simulated_window_up_to_400_°C": {"rev-vdW-DF2": "none", "r²SCAN+rVV10": "none", "optB88-vdW": "none", "RPBE": "none", "agreement": "No functional has one.", "rev-vdW-DF2, if every adsorbate crowds every other": "none"}}